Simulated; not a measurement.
{"formula": "GaSb0.756As0.244", "space_group": "F-43m", "property": "random alloy", "of": {"alloy": "GaSb1-xAsx", "x": 0.244}, "method": {"name": "r²SCAN+rVV10 on a special quasirandom cell of 90 atoms, at 0 K and without the entropy of mixing; the gap is HSE06's without spin–orbit coupling, self-consistent on one k-point, plus what a dense mesh adds in the end members, and with degenerate band edges averaged", "program": "The DFT code, and icet 4.0 for the arrangement", "known_error": "In our tests on 14 alloys of tetrahedral semiconductors, the gap (with spin–orbit coupling, where that was calculated) was on average 0.2 eV narrower than the measured one (mostly at low temperature); outside the nitrides the bowing was on average 0.1 eV off, and usually too small; and six alloys' interaction parameters lay on average 0.03 eV from those fitted to phase diagrams, usually above."}, "notes": ["The distances are means over each shared site's 4 nearest atoms.", "Our list of phases has no other structure of this formula, so none was compared."], "structure": {"cell": {"a": 5.993}, "sites": [["Ga", "4a", 0, 0, 0], [{"Sb": 0.756, "As": 0.244}, "4c", 0.25, 0.25, 0.25]], "relaxed_in": "r²SCAN+rVV10", "starting_structure": "one between the relaxed GaSb and GaAs, both begun in the structure of GaSb, which is a calculated one from the Materials Project"}, "values": {"band_gap_eV": 0.82, "band_gap_with_spin_orbit_eV": 0.63, "gap_type": "direct", "valence_top_at": "Γ", "conduction_bottom_at": "Γ", "gaps_to_the_conduction_edge_at_other_points_eV": {"L": 1.09}, "bowing_at_this_x_eV": 1.08, "end_members_gaps_in_this_structure_eV": {"GaSb": 0.87, "GaAs": 1.45}, "mixing_energy_meV_per_atom": 17.5, "interaction_parameter_eV_per_shared_site": 0.19, "formation_energy_eV_per_atom": -0.246, "density_g_per_cm3": 5.56, "volume_Å3_per_atom": 26.91, "volume_above_vegards_law_percent": 0.0, "mean_nearest_neighbour_distances_Å": {"Ga–Sb": 2.63, "Ga–As": 2.49}}, "ground_state": {"method": "r²SCAN+rVV10", "program": "dft", "energy_above_hull_meV_per_atom": 18}, "notes_on_the_results": {"notes": ["The gap with spin–orbit coupling is HSE06's, less the 0.19 eV that the coupling takes from r²SCAN+rVV10's gap in this cell.", "The structure is the supercell's average, in GaSb's symmetry, and the atoms lie up to 0.23 Å from its sites. A learned potential took the relaxation's first steps, and DFT finished it.", "The formation energy is relative to α-Ga, grey As and rhombohedral Sb."]}, "run_times": {"this_property": ["r²SCAN+rVV10 single point, 7 runs (2 atoms): from 2 s (6×6×6 k-mesh) to 8 s (9×9×9 k-mesh) on 4 vCPUs, summing to 36 s.", "r²SCAN+rVV10 relaxation, 2 runs (2 atoms, 7×7×7 k-mesh, 4 steps): 6 to 8 s each on 4 vCPUs.", "r²SCAN+rVV10 relaxation (90 atoms, 2×2×2 k-mesh, 4 steps): 13 min on 16 vCPUs (AMD EPYC).", "r²SCAN+rVV10 single point with band energies, 6 runs (2 atoms): from 2 s (6×6×6 k-mesh, bands at 68 k-points) to 14 s (7×7×7 k-mesh, bands at 83 k-points) on 4 vCPUs, summing to 29 s.", "r²SCAN+rVV10 single point with band energies (90 atoms, 1 k-point, bands at 9 k-points): 7.4 min on 16 vCPUs (AMD EPYC).", "r²SCAN+rVV10+SOC single point with band energies, 4 runs (2 atoms): from 7 s (6×6×6 k-mesh, bands at 8 k-points) to 12 s (6×6×6 k-mesh, with a search for the band edges) on 4 vCPUs, summing to 36 s.", "r²SCAN+rVV10+SOC single point with band energies (90 atoms, 1 k-point, bands at 1 k-point): 23 min on 32 vCPUs (AMD EPYC).", "The learned potential PET-MAD, relaxations of the shaken end members, with the choice of their supercell (90 atoms): 40 s on 4 vCPUs (AMD EPYC).", "HSE06 single point with band energies, 4 runs (2 atoms, bands at 4 k-points): from 9 s to 22 s (both of those: 7×7×7 k-mesh) on 16 vCPUs (AMD EPYC), summing to 51 s.", "icet and the learned potential PET-MAD, search for a special quasirandom structure, and its relaxation to start DFT from (90 atoms): 39 s on 4 vCPUs (AMD EPYC).", "HSE06 single point with unfolded bands (90 atoms, 1 k-point, bands at 3 k-points): 41 min on 32 vCPUs (AMD EPYC).", "Together these used 40 vCPU-hours.", "Of these, the runs added for a random alloy's supercell used 40 vCPU-hours.", "Its runs, timed or not, include those on its pure end members."]}}